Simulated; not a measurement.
{"formula": "CeMgTl", "space_group": "P-62m", "property": "orbital make-up of the electronic states", "method": {"name": "r²SCAN, with Löwdin's projections of the states", "program": "our DFT code", "known_error": "In our tests on 61 crystals, our DFT code and VASP agreed within 0.05 eV on a centre and 1 point on a share nine times in ten, but another choice of orbitals often changes a share by 10 to 60% of itself, and typically moves a centre by 0.1 eV, or by 0.3 for an early metal's d and 0.7 for a metal's p."}, "notes": ["Our DFT code projects the states on free atoms' orbitals, made orthogonal by Löwdin's method, and our own script averages over energy, so counts and shares are approximate.", "A shell's centre is the mean energy of the middle 80% of its filled states, over all its element's atoms, and its marks are the means around their 10% and 90% points. Its count includes its share of the bonds, so a formally empty shell has one too.", "Energies are from the Fermi level, and states are counted down to −12 eV, or −17 for Ce 5d, Tl 6s and Tl 6p. A shell may have gaps between its marks, so its centre is a mean and needn't be a level. Weight in a distant band can pull a mark far out, and the centre too.", "Densities of states are of both spins, and are converged to about 5%, except beside narrow peaks and in dips. Those at the Fermi level are averaged over about 0.1 eV, so beside a steep edge they take in its tail.", "The rest of the states lies in shells that aren't named, such as most elements' outer s, or in no orbital, as between the atoms. Most metals' empty p shells aren't projected on, so their neighbours' counts and shares take in part of that weight.", "The d shell of Ce is wide enough to take in part of the neighbours' states, so its weight in the filled states and at the Fermi level can be too high.", "These states are calculated without spin–orbit coupling, which would split Ce 4f and Tl 6p.", "The remaining notes are on the crystal's structure and ground state.", "r²SCAN leaves the 4f electron of trivalent Ce at the Fermi level, which can make an insulator a metal. A partly filled 4f shell has several states in r²SCAN, and a calculation can end in one that is up to 0.1 eV per atom above the lowest.", "r²SCAN can give a metal moments that are too large, or that the real one lacks, and can choose the wrong order."], "structure": {"cell": {"a": 7.777, "c": 4.794}, "sites": [["Ce", "3f", 0.4262, 0, 0], ["Mg", "3g", 0.7584, 0, 0.5], ["Tl", "1a", 0, 0, 0], ["Tl", "2d", "1/3", "2/3", 0.5]], "relaxed_in": "r²SCAN", "starting_structure": "a measured one from the Crystallography Open Database"}, "values": {"filled_shells": {"Ce 5d": {"electrons_per_atom": 2.1, "centre_eV": -1.76, "lower_mark_eV": -6.1, "upper_mark_eV": -0.4}, "Ce 4f": {"electrons_per_atom": 1.2, "centre_eV": -0.49, "lower_mark_eV": -0.8, "upper_mark_eV": -0.4}, "Tl 6s": {"electrons_per_atom": 1.4, "centre_eV": -6.99, "lower_mark_eV": -7.8, "upper_mark_eV": -4.7}, "Tl 6p": {"electrons_per_atom": 2.9, "centre_eV": -1.61, "lower_mark_eV": -3.5, "upper_mark_eV": -0.5}}, "states_at_the_fermi_level_per_eV_per_atom": 0.065, "mean_states_per_eV_per_atom_in_ranges_from_the_fermi_level": {"−1.5 to 0 eV": 0.96, "−0.3 to 0 eV": 0.26, "0 to 0.3 eV": 0.22, "0 to 1.5 eV": 2.29}, "shares_at_the_fermi_level_percent": {"Ce 5d": 42, "Tl 6p": 27, "Ce 4f": 23, "the rest": 8}, "states_at_the_fermi_level_per_eV_per_atom_of_its_element": {"Ce 5d": 0.081, "Ce 4f": 0.045, "Tl 6s": 0.0, "Tl 6p": 0.053}}, "ground_state": {"method": "r²SCAN", "program": "our DFT code", "energy_above_hull_meV_per_atom": 0, "magnetic_order": "antiferromagnetic"}, "notes_on_the_results": {"notes": ["Within 1.5 eV of the Fermi level the density of states, per eV and atom and averaged over about 0.1 eV, is highest (6.40) at the upper end of that range. Within 1.5 eV of the Fermi level it is lowest (0.063) at +0.05 eV.", "The remaining notes are on the crystal's structure and ground state.", "Spin–orbit coupling takes the ground state's density of states at the Fermi level from 0.06 to 0.09 per eV per atom."]}, "run_times": {"this_property": ["Our DFT code, r²SCAN single point with density of states (18 atoms, 144 k-points, 700-point k-mesh for the density of states, spin-polarised): 1.7 min on 16 vCPUs (AMD EPYC)."]}}